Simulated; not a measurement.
{"formula": "Mn3O4F2", "space_group": "C2/m", "property": "relaxed structure and formation energy", "method": {"name": "r²SCAN+U (U = 1.7 eV on Mn)", "program": "dft", "known_error": "On oxides and halides with a U in our tests, it missed measured formation enthalpies by 0.03 eV per atom and volumes by 1% on average. Its competing phases and elements may have used any of our builds. Put on one zero, their energies agreed within 0.13 meV per atom in nine of ten, but about one magnetic run in fifty ended in another state."}, "notes": ["A learned potential took the relaxation's first steps, and DFT finished it. No distortion of lower symmetry was looked for, except any that an order of spins or orbitals brings, so the crystal may be unstable against one.", "The hull is built from a list of measured and predicted phases of these elements, in the same method. Most of those were relaxed by a learned potential and then loosely by DFT, which in a few left the potential's cell as it was.", "The energies of the metals with a U, and of O₂, F₂ and Cl₂, each have a shift that is fitted to measured formation enthalpies.", "In our tests on fluorides of Cr and Co, the method favoured the metal's higher valence by about 0.2 eV per metal atom, which bears on the energy above the hull.", "A label such as Mn1 counts that element's sites, in the structure's order.", "The formation energy is relative to Mn's fitted energy, O₂'s fitted energy and F₂'s fitted energy.", "The relaxed crystal is itself among the listed phases, one from the Materials Project.", "In our tests on oxides, the gap in r²SCAN with a U missed measured ones by 0.5 eV on average, and was about as often too wide as too narrow.", "r²SCAN+U can choose the wrong magnetic order, or give one to a crystal that really has none."], "caution": "Some of these results are doubtful; see the notes after them.", "values": {"formation_energy_eV_per_atom": -2.168, "energy_above_hull_meV_per_atom": 40, "band_gap_eV": 0.6, "gap_is_direct": false, "least_direct_gap_eV": 0.75, "density_g_per_cm3": 4.8, "volume_Å3_per_atom": 10.25, "magnetic_order": "ferrimagnetic", "kind_of_order_is_decided_in_this_method": true, "net_moment_μB_per_formula_unit": 7.0, "dimensions_of_bonding": 3, "is_polar": false, "nearest_neighbours_Å": {"Mn–O": 1.88, "Mn–F": 1.94}, "neighbours": {"Mn1 and Mn2": "4 O at 1.91 to 1.94 Å and 2 F at 2.09 to 2.13 Å [MnO₄F₂ octahedron, angles 77 to 103°]", "Mn3": "3 O (1 at 1.88 and 2 at 1.90 Å) and 3 F (1 at 1.94, 1 at 2.07 and 1 at 2.14 Å) [MnO₃F₃ octahedron, uneven bonds, angles 77 to 105°]", "Mn4": "5 O (2 at 1.90 and 3 at 1.91 Å) and 1 F at 1.95 Å [MnO₅F octahedron, angles 78 to 101°]", "O1, O2 and O3": "3 Mn at 1.88 to 1.94 Å", "F1": "3 Mn (1 at 1.94, 1 at 2.07 and 1 at 2.09 Å)", "F2": "3 Mn (1 at 1.95, 1 at 2.13 and 1 at 2.14 Å)"}, "shortest_distances_of_other_pairs_Å": {"Mn–Mn": 2.89}, "lowest_mixture_of_other_formulas": [{"formula": "MnO2", "space_group": "P4_2/mnm", "share_of_atoms": 0.667, "formation_energy_eV_per_atom": -1.836, "structure_is_from": "the Materials Project"}, {"formula": "MnF2", "space_group": "P4_2/mnm", "share_of_atoms": 0.333, "formation_energy_eV_per_atom": -2.953, "structure_is_from": "the Materials Project"}], "energy_above_that_mixture_meV_per_atom": 40}, "structure": {"cell": {"a": 6.67, "b": 6.202, "c": 8.919, "beta": 90.74}, "sites": [["Mn", "2a", 0, 0, 0], ["Mn", "2d", 0, 0.5, 0.5], ["Mn", "4i", 0.0091, 0, 0.6762], ["Mn", "4i", 0.4765, 0, 0.8341], ["O", "4g", 0, 0.3073, 0], ["O", "4i", 0.1905, 0, 0.8386], ["O", "8j", 0.0134, 0.3054, 0.3296], ["F", "4i", 0.1862, 0, 0.4866], ["F", "4i", 0.2314, 0, 0.1672]], "relaxed_in": "r²SCAN+U (U = 1.7 eV on Mn)", "before_relaxation": {"source": "a calculated one from the Materials Project", "space_group": "C2/m", "cell": {"a": 6.759, "b": 6.293, "c": 9.09, "beta": 90.51}, "sites": [["Mn", "2a", 0, 0, 0], ["Mn", "2d", 0, 0.5, 0.5], ["Mn", "4i", 0.0121, 0, 0.6753], ["Mn", "4i", 0.4789, 0, 0.8344], ["O", "4g", 0, 0.3076, 0], ["O", "4i", 0.1912, 0, 0.8385], ["O", "8j", 0.0123, 0.3052, 0.3304], ["F", "4i", 0.1875, 0, 0.4869], ["F", "4i", 0.2231, 0, 0.1662]]}}, "notes_on_the_results": {"notes": ["Through their 4 O and 2 F, Mn1 and Mn2 each share edges with 2 Mn, and corners with 8 Mn (Mn–O/F–Mn 122 to 135°). Through its 3 O and 3 F, Mn3 shares edges with 2 Mn, and corners with 8 Mn (Mn–O/F–Mn 122 to 140°). Through its 5 O and 1 F, Mn4 shares edges with 2 Mn, and corners with 8 Mn (Mn–O/F–Mn 128 to 140°).", "Another structure of this formula, one from the Materials Project in space group P-1, lies 4 meV per atom below the crystal, which counts as a tie, and has nearly the same volume.", "Occupations of the d shells' natural orbitals, out of 1 for each spin, with U = 1.7 eV on Mn: Mn1, majority 0.99 × 3, 0.96, 0.48 and minority 0.25, 0.12, 0.10, 0.06, 0.05; Mn2, majority 0.99 × 3, 0.98, 0.44 and minority 0.25, 0.12, 0.09, 0.07, 0.06; Mn3, majority 0.99 × 3, 0.97, 0.45 and minority 0.24, 0.12, 0.11, 0.07, 0.05; Mn4, majority 0.99 × 3, 0.52, 0.49 and minority 0.31, 0.25, 0.13 × 2, 0.09.", "The electrons with a U may settle in several states, and this is the lowest that a search found in this cell.", "The band gap is indirect, from a point near k = (0, 0.52, 0) to a point near k = (0.1, 0, −0.08). Both edges of the gap belong to the majority spin. The least direct gap within one spin lies at a point near k = (0.06, 0, −0.02). Here k is in the reciprocal axes of the conventional cell."]}, "run_times": {"relaxation_and_ground_state": ["The learned potential PET-OMat, first guess at the structure, which DFT may not use (18 atoms): 10 s on 4 vCPUs (AMD EPYC).", "r²SCAN+U single point, 29 runs (18 atoms, spin-polarised): from 8 s (30 k-points, light settings) to 51 s (64 k-points, light settings) on 4 vCPUs (Intel Xeon), summing to 15 min.", "r²SCAN+U single point, 24 runs (spin-polarised): from 5 s (36 atoms, 36 k-points, light settings) to 71 s (36 atoms, 120 k-points) on 16 vCPUs, summing to 7.4 min.", "r²SCAN+U search for the lowest filling of the orbitals, 2 runs (18 atoms, 16 k-points, spin-polarised, light settings): 16 to 25 s each on 4 vCPUs (Intel Xeon).", "r²SCAN+U relaxation, 7 runs (spin-polarised, 6 steps): from 9 s (18 atoms, 100 k-points) to 24 s (36 atoms, 24 k-points) on 16 vCPUs, summing to 2.0 min.", "r²SCAN+U single point with band energies, 3 runs (18 atoms, 240 k-points, spin-polarised): from 34 s (bands at 43 k-points) to 44 s (bands at 191 k-points) on 16 vCPUs (Intel Xeon), summing to 1.9 min.", "Together these used 4.1 vCPU-hours."]}}